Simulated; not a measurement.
{"formula": "Ti6AuC4", "space_group": "Cmcm", "property": "orbital make-up of the electronic states", "method": {"name": "r²SCAN, with Löwdin's projections of the states", "program": "our DFT code", "known_error": "In our tests on 61 crystals, our DFT code and VASP agreed within 0.05 eV on a centre and 1 point on a share nine times in ten, but another choice of orbitals often changes a share by 10 to 60% of itself, and typically moves a centre by 0.1 eV, or by 0.3 for an early metal's d and 0.7 for a metal's p."}, "notes": ["Our DFT code projects the states on free atoms' orbitals, made orthogonal by Löwdin's method, and our own script averages over energy, so counts and shares are approximate.", "A shell's centre is the mean energy of the middle 80% of its filled states, over all its element's atoms, and its marks are the means around their 10% and 90% points. Its count includes its share of the bonds, so a formally empty shell has one too.", "Energies are from the Fermi level, and states are counted down to −12 eV, or −17 for Ti 3d and C 2p. A shell may have gaps between its marks, so its centre is a mean and needn't be a level. Weight in a distant band can pull a mark far out, and the centre too.", "Densities of states are of both spins, and are converged to about 5%, except beside narrow peaks and in dips. Those at the Fermi level are averaged over about 0.1 eV, so beside a steep edge they take in its tail.", "The rest of the states lies in shells that aren't named, such as most elements' outer s, or in no orbital, as between the atoms. Most metals' empty p shells aren't projected on, so their neighbours' counts and shares take in part of that weight.", "These states are calculated without spin–orbit coupling, which would split Au 5d."], "structure": {"cell": {"a": 3.117, "b": 10.423, "c": 16.495}, "sites": [["Ti", "4a", 0, 0, 0], ["Ti", "4c", 0, 0.1395, 0.25], ["Ti", "8f", 0, 0.2752, 0.5762], ["Ti", "8f", 0, 0.4651, 0.1462], ["Au", "4c", 0, 0.8372, 0.25], ["C", "8f", 0, 0.0913, 0.1208], ["C", "8f", 0, 0.3611, 0.0394]], "relaxed_in": "r²SCAN", "starting_structure": "a calculated one from the Alexandria database"}, "values": {"filled_shells": {"Ti 3d": {"electrons_per_atom": 2.8, "centre_eV": -2.55, "lower_mark_eV": null, "upper_mark_eV": -0.5}, "Au 5d": {"electrons_per_atom": 9.5, "centre_eV": -5.64, "lower_mark_eV": -6.2, "upper_mark_eV": -4.4}, "C 2p": {"electrons_per_atom": 3.4, "centre_eV": -3.16, "lower_mark_eV": -4.8, "upper_mark_eV": -1.9}}, "states_at_the_fermi_level_per_eV_per_atom": 0.36, "mean_states_per_eV_per_atom_in_ranges_from_the_fermi_level": {"−1.5 to 0 eV": 0.44, "−0.3 to 0 eV": 0.39, "0 to 0.3 eV": 0.34, "0 to 1.5 eV": 0.46}, "shares_at_the_fermi_level_percent": {"Ti 3d": 78, "C 2p": 7, "Au 5d": 4, "the rest": 12}, "states_at_the_fermi_level_per_eV_per_atom_of_its_element": {"Ti 3d": 0.52, "Au 5d": 0.14, "C 2p": 0.066}}, "ground_state": {"method": "r²SCAN", "program": "our DFT code", "energy_above_hull_meV_per_atom": 22, "magnetic_order": "none"}, "notes_on_the_results": {"notes": ["Part of Ti 3d lies far down, among the s bands, which pull its lower mark down to −7.1 eV, so that isn't given as a value.", "Within 1.5 eV of the Fermi level the density of states, per eV and atom and averaged over about 0.1 eV, is highest (0.74) at −0.65 eV. It stays above half of that from −1.13 to −0.03 eV. Within 1.5 eV of the Fermi level it is lowest (0.14) at −1.45 eV."]}, "run_times": {"this_property": ["Our DFT code, r²SCAN single point with density of states (22 atoms, 432 k-points, 1,936-point k-mesh for the density of states): 4.0 min on 16 vCPUs (Intel Xeon)."]}}